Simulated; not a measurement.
{"formula": "OsS2", "space_group": "Pa-3", "property": "band gap", "method": {"name": "HSE06, without phonons or spin–orbit coupling, but for the values that name the coupling", "program": "dft", "known_error": "In our tests on 13 compounds of Ru, Rh or Os without moments, to which it gave under 2.3 eV, HSE06's gap was always wider than the measured one, by 0.35 eV on average."}, "notes": ["HSE06's band edges were sought on its k-mesh, at points where the ground state's bands lie at or near their edges, and where its own levels pointed to a narrower gap. So a place that symmetry doesn't fix is usually taken from those bands, and is only rough.", "The change that spin–orbit coupling makes to the gap is from HSE06 made self-consistent with it.", "Coordinates of k are in the reciprocal axes of the conventional cell.", "The remaining notes are on the crystal's structure and ground state.", "The ground state's two gaps alone don't show whether spin–orbit coupling has inverted the bands."], "caution": "The crystal's structure or ground state is in some doubt; see the notes after the results.", "values": {"band_gap_eV": 0.77, "gap_type": "indirect", "valence_top_at": "near k = (0.45, 0, 0)", "conduction_bottom_at": "Γ", "least_direct_gap_eV": 1.15, "least_direct_gap_at": "Γ", "band_gap_with_spin_orbit_eV": 0.67, "least_direct_gap_with_spin_orbit_eV": 0.75}, "measured": ["Measured: optical gap 2.0 eV (pyrite, polycrystal).", "Measured: optical gap 2.0 eV (298 K).", "Measured: optical gap 2.0 eV (300 K, direct)."], "structure": {"cell": {"a": 5.638}, "sites": [["Os", "4a", 0, 0, 0], ["S", "8c", 0.385, 0.385, 0.385]], "relaxed_in": "r²SCAN", "starting_structure": "a measured one from the Crystallography Open Database"}, "ground_state": {"method": "r²SCAN", "program": "dft", "energy_above_hull_meV_per_atom": 0, "band_gap_eV": 0.15, "band_gap_with_spin_orbit_eV": 0.08, "magnetic_order": "none"}, "notes_on_the_results": {"notes": ["The remaining notes are on the crystal's structure and ground state.", "Learned potentials relaxed some other structures of this formula and put them higher, and DFT didn't calculate them, so one may still be lower."]}, "run_times": {"this_property": ["HSE06 single point with band energies (12 atoms, 5×5×5 k-mesh, bands at 1 k-point): 24 s on 16 vCPUs (Intel Xeon).", "HSE06 single point (12 atoms, 5×5×5 k-mesh): 35 s on 16 vCPUs (Intel Xeon).", "HSE06+SOC single point with band energies, 2 runs (12 atoms, 5×5×5 k-mesh): 1.7 min (bands at 1 k-point) and 2.5 min (bands at 3 k-points) on 32 vCPUs (Intel Xeon).", "Together these used 2.5 vCPU-hours."]}}